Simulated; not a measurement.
{"formula": "CuScHfS4", "space_group": "Imma", "property": "band gap", "method": {"name": "HSE06, without phonons or spin–orbit coupling, but for the values that name the coupling", "program": "dft", "known_error": "In our tests on nine compounds of Cu with an early transition metal, HSE06 was usually too wide, by 0.3 eV on average, and in two such oxides of Ag it was within 0.25."}, "notes": ["The change that spin–orbit coupling makes to the gap is from HSE06 made self-consistent with it."], "structure": {"cell": {"a": 7.343, "b": 7.343, "c": 10.401}, "sites": [["Cu", "4e", 0, 0.25, 0.6202], ["Sc", "4a", 0, 0, 0], ["Hf", "4c", 0.25, 0.25, 0.25], ["S", "8h", 0, 0.0076, 0.2493], ["S", "8i", 0.2442, 0.25, 0.0066]], "relaxed_in": "r²SCAN", "starting_structure": "a calculated one from the Alexandria database"}, "values": {"band_gap_eV": 0.9, "gap_type": "direct", "valence_top_at": "Γ", "conduction_bottom_at": "Γ", "least_direct_gap_eV": 0.9, "band_gap_with_spin_orbit_eV": 0.89, "least_direct_gap_with_spin_orbit_eV": 0.89}, "ground_state": {"method": "r²SCAN", "program": "dft", "energy_above_hull_meV_per_atom": 0, "band_gap_eV": 0.18, "band_gap_with_spin_orbit_eV": 0.18, "magnetic_order": "none"}, "notes_on_the_results": {"notes": ["The coupling changes the ground state's gap, and its direct gaps on average, by so little that the bands are taken not to be inverted by it."]}, "run_times": {"this_property": ["HSE06 single point (14 atoms, 4×4×4 k-mesh): 23 s on 16 vCPUs (AMD EPYC).", "HSE06 single point, 3 runs (14 atoms): from 32 s (3×3×3 k-mesh) to 84 s (4×4×4 k-mesh) on 16 vCPUs (AMD EPYC), summing to 3.2 min.", "HSE06 single point with band energies, 5 runs (14 atoms): from 24 s (3×3×3 k-mesh, bands at 1 k-point) to 48 s (4×4×4 k-mesh, bands at 4 k-points) on 16 vCPUs (AMD EPYC), summing to 3.0 min.", "HSE06+SOC single point (14 atoms, 48 k-points): 4.2 min on 16 vCPUs (AMD EPYC).", "HSE06+SOC single point with band energies (14 atoms, 48 k-points, bands at 4 k-points): 3.4 min on 32 vCPUs (AMD EPYC).", "Together these used 4.7 vCPU-hours."]}}